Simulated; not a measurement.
{"formula": "K4(H2P2O7)2·H2O", "space_group": "C2/c", "property": "refractive index and optical absorption", "method": {"name": "r²SCAN by independent particles, moved to HSE06's gap, without excitons, local fields, phonons or spin–orbit coupling", "program": "dft", "known_error": "In our tests on 54 crystals with direct gaps over 1.2 eV, it missed the refractive index measured below the gap by 3% on average, while Abbe numbers were about a quarter too high, and absorption near the edge was often only half the measured."}, "notes": ["The onsets share the error of HSE06's gap. In our tests on 19 crystals other than halides to which it gave over 6 eV, HSE06 missed the measured gap, mostly an edge of absorption, by 0.65 eV on average, and was usually too narrow.", "The remaining notes are on the crystal's structure and ground state.", "The gap in r²SCAN is typically 20 to 30% too narrow, by our tests."], "values": {"refractive_index_at_long_wavelengths": 1.5, "electronic_permittivity": 2.24, "refractive_index_at_589_nm": 1.51, "refractive_index_at_589_nm_by_polarisation": {"nearly perpendicular to the bc plane": 1.49, "at 10° from c": 1.51, "along b": 1.52}, "birefringence_at_long_wavelengths": 0.027, "birefringence_at_589_nm": 0.027, "abbe_number": 85, "onset_of_direct_absorption_at_1_per_μm_eV": 7.95, "onset_above_band_gap_eV": 0.83, "onset_of_direct_absorption_at_10_per_μm_eV": 8.98, "direct_absorption_at_589_nm_per_μm": 0, "efficiency_of_an_ideal_solar_cell_0.5_μm_thick_by_direct_absorption_percent": 0.0}, "structure": {"cell": {"a": 18.031, "b": 6.925, "c": 14.262, "beta": 121.07}, "sites": [["K", "8f", 0.0164, 0.2233, 0.3961], ["K", "8f", 0.2232, 0.4079, 0.3711], ["H", "8f", 0.0494, 0.4122, 0.7868], ["H", "8f", 0.0911, 0.2983, 0.65], ["H", "8f", 0.1461, 0.2398, 0.9665], ["P", "8f", 0.1409, 0.0937, 0.7846], ["P", "8f", 0.1697, 0.4456, 0.0939], ["O", "4e", 0, 0.5009, 0.25], ["O", "8f", 0.0828, 0.1565, 0.6608], ["O", "8f", 0.1112, 0.4856, 0.1377], ["O", "8f", 0.1142, 0.1009, 0.3003], ["O", "8f", 0.148, 0.2394, 0.0389], ["O", "8f", 0.1444, 0.2548, 0.8581], ["O", "8f", 0.1751, 0.4044, 0.5224], ["O", "8f", 0.2354, 0.0826, 0.7962]], "relaxed_in": "r²SCAN", "starting_structure": "a calculated one from the Materials Project"}, "ground_state": {"method": "r²SCAN", "program": "dft", "energy_above_hull_meV_per_atom": 14, "magnetic_order": "none"}, "notes_on_the_results": {"notes": ["Every transition is moved up by 1.12 eV, which makes the least direct gap 7.21 eV, as in HSE06. The band gap in HSE06 is 7.12 eV, and without phonons nothing is absorbed between the two.", "The transition across r²SCAN's least direct gap, at Γ, is weak: its Kane energy 2|p|²/m is 0.06 eV, as a mean over polarisations. The first transition at that point whose mean Kane energy is 1 eV or more lies 1.41 eV higher.", "Direct absorption that is under 1 per μm, but can still matter in a thick piece, begins at the least direct gap of 7.21 eV.", "Some polarisation reaches 1 per μm at 7.66 eV, and at 8.04 eV all of them do, a spread of 0.38 eV. The first polarisation lies along c and the last at 15° from a, 71° apart.", "Up to 14 eV, the mean ε₂, smoothed by 0.1 eV, has a peak of 2.2 at 11.2 eV."]}, "run_times": {"this_property": ["HSE06 single point with band energies (58 atoms, 12 k-points, bands at 5 k-points): 36 s on 32 vCPUs (AMD EPYC).", "r²SCAN single point with independent-particle optics (58 atoms, 24 k-points, 329 bands, k·p interpolation between the k-points): 66 s on 16 vCPUs (AMD EPYC).", "r²SCAN single point with independent-particle optics (58 atoms, 24 k-points, 1 k-point for the optics, 115 empty bands): 33 s on 16 vCPUs (AMD EPYC).", "Together these used 46 vCPU-minutes."]}}